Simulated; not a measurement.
{"reaction": "Lu(OMe)3 → Lu(OMe)2 + OMe", "what": "Loss of OMe from trimethoxolutetium as a radical, in the gas", "ligands": {"OMe": "methoxo"}, "about": "Each species is calculated as one uncharged molecule in vacuum, in its lowest form found, whatever its form in a real solid, liquid or vapour. Molecules are chosen to fill series, and some have never been made.", "series": ["Loss of OMe from M(OMe)3 as a radical, in the gas", "Loss of X from LuX3 as a radical, in the gas"], "method": {"program": "The DFT code, in Gaussian basis sets, with all electrons and scalar relativity (X2C).", "structures": "Shapes, conformers and spins were searched with the learned potential OrbMol-v2. The lowest few of each spin were then relaxed in PBE0-D3(BJ), which also gave the harmonic vibrations. That used x2c-TZVPPall on C and H, and the energies' basis on other atoms.", "energies": "Single points on those structures, each with a search for lower electronic states, in x2c-TZVPPall (quadruple zeta from K on) with added diffuse functions, and with no counterpoise correction. Open shells are unrestricted, and so is a singlet where that lowers it. Each species has the spin that is lowest in ωB97M-V, which is the main method. ωB97M(2) is a double hybrid. Its second-order term can fail badly for a partly filled d shell, above all in the first row.", "CCSD(T)": "On restricted Hartree–Fock orbitals, in x2c-TZVPPall, plus MP2's change on going to x2c-QZVPPall with added diffuse functions. Hf to Hg instead have cc-pwCVTZ-PP and cc-pwCVQZ-PP, with core potentials. The valence is correlated, with any shells just under it, and the rest is frozen. It isn't extrapolated to a complete basis.", "thermal_terms": "An ideal gas at 1 bar, of rigid rotors with PBE0-D3(BJ)'s unscaled harmonic vibrations. The entropy of modes under about 100 cm⁻¹ is damped by Grimme's formula. Only one conformer counts, so entropies and free energies of floppy molecules are rough. All the methods share these terms, and the spin–orbit shift.", "charges_and_bond_orders": "Intrinsic charges and spin populations come from the DFT code's own form of intrinsic atomic orbitals, and bond orders are Wiberg–Mayer indices in similar orbitals.", "spin_orbit_coupling": "Its shift is that of self-consistent two-component PBE0, in a triple-zeta basis with spin–orbit core potentials on heavy atoms. A light degenerate radical has its first-order lowering instead, and a free F, Cl or Br atom has its hydride's shift plus that lowering (an atom's from the DFT code's built-in PBE atom)."}, "check_against_measurements": "This reaction counts as unchecked, as the check had too few cases like it. On 30 measured transition metals' bond enthalpies (nearly all to F, Cl or methyl, and none of them to Zr or Hf), ωB97M-V is off by a mean of 18 kJ/mol (4.8%), and passes the marks that were set beforehand.", "check_of_the_search": "Of 139 random reactions that were searched again, with 2.5 times the effort and other random starts, 0 of 263 species and 2 of 32 saddles came out over 4 kJ/mol lower. The largest fall in a barrier was 41 kJ/mol (13%). The reaction enthalpies moved by a mean of 0.1 kJ/mol (0.04%). That leaves out 1 whose repeat hadn't ended.", "products_less_reactants": {"enthalpy_at_298_K_kJ_per_mol": {"ωB97M-V": 444.0, "PBE0-D3(BJ)": 417.8, "r²SCAN-D4": 420.9, "ωB97M(2)": 432.2, "CCSD(T)": 446.7}, "agreement": "The 5 values agree on its sign. They span 29 kJ/mol, or 6% of ωB97M-V's.", "its_parts_kJ_per_mol": {"ωB97M-V electronic energy": 456.8, "spin–orbit shift": -1.2, "PBE0-D3(BJ) zero-point energy": -11.5, "heating to 298 K": -0.1}, "PBE0-D3(BJ)_entropy_at_298_K_J_per_mol_K": 161, "ωB97M-V_Gibbs_energy_at_1_bar_kJ_per_mol": {"298 K": 396, "500 K": 360, "700 K": 325}, "D3(BJ)_dispersion's_part_of_PBE0's_value_kJ_per_mol": 4.7}, "the_broken_bond_in_PBE0-D3(BJ)": {"ligand": "OMe", "distances_Å": {"Lu–O": 1.989}, "bond_order": 0.91, "relaxed_force_constant_N_per_m": 321, "ligand's_intrinsic_charge_e": -0.46, "ligand's_Bader_charge_e": -0.74, "electronic_energy_to_part_the_unrelaxed_fragments_kJ_per_mol": 439, "their_relaxation_afterwards_kJ_per_mol": {"the rest": -5, "the ligand": -5}}, "ceilings_on_the_rate": {"method": "A rough ceiling, as no path was searched: the equilibrium constant, times the rate at which the two products would rejoin if every collision of hard spheres 5 Å across did so, and at most kT/h. A barrier to rejoining, a change of spin or the need to line up makes the real rate lower, perhaps by powers of ten. It's the forward rate alone, in the high-pressure limit, so a small molecule at a reactor's pressure can be far slower, and a surface far faster. The rates aren't checked against measurements, and an error of 10 kJ/mol changes one 8-fold at 300 °C. The methods share their entropies, whose error can be tenfold too, and isn't in the spread.", "200 °C": {"log10_of_the_rate_per_s": {"ωB97M-V": -30.4, "PBE0-D3(BJ)": -27.6, "r²SCAN-D4": -27.9, "ωB97M(2)": -29.1, "CCSD(T)": -30.7}, "spread_across_methods_in_powers_of_ten": 3.2, "in_ωB97M-V": {"set_by": "the products' parting", "ΔH_kJ_per_mol": 442, "log10_of_the_prefactor_of_exp(−ΔH/RT)_per_s": 18.4}}, "300 °C": {"log10_of_the_rate_per_s": {"ωB97M-V": -21.8, "PBE0-D3(BJ)": -19.5, "r²SCAN-D4": -19.7, "ωB97M(2)": -20.8, "CCSD(T)": -22.1}, "spread_across_methods_in_powers_of_ten": 2.6, "in_ωB97M-V": {"set_by": "the products' parting", "ΔH_kJ_per_mol": 441, "log10_of_the_prefactor_of_exp(−ΔH/RT)_per_s": 18.4}}, "400 °C": {"log10_of_the_rate_per_s": {"ωB97M-V": -15.8, "PBE0-D3(BJ)": -13.8, "r²SCAN-D4": -14.0, "ωB97M(2)": -14.9, "CCSD(T)": -16.0}, "spread_across_methods_in_powers_of_ten": 2.2, "in_ωB97M-V": {"set_by": "the products' parting", "ΔH_kJ_per_mol": 440, "log10_of_the_prefactor_of_exp(−ΔH/RT)_per_s": 18.4}}}, "species": [{"species": "Lu(OMe)3", "name": "trimethoxolutetium", "formula": "C3H9LuO3", "spin": "singlet", "starts_relaxed": {"by the learned potential": 32, "by DFT, until clearly higher": 1}, "in_PBE0-D3(BJ)": {"bonds_to_the_centre": [{"ligand": "OMe", "count": 3, "distances_Å": {"Lu–O": 1.989}, "bond_order": 0.91, "relaxed_force_constant_N_per_m": 321, "ligand's_intrinsic_charge_e": -0.46}], "angles_degrees": {"O–Lu–O": [120]}, "centre's_charge_e": {"intrinsic": 1.39, "Bader": 2.22}, "dipole_moment_D": 0.06, "highest_filled_level_eV": -7.05, "orbital_gap_eV": 5.52, "zero_point_energy_kJ_per_mol": 321.7, "entropy_at_298_K_J_per_mol_K": 474, "strongest_harmonic_infrared_bands_[cm⁻¹,km/mol]": [[194, 87], [445, 224], [1208, 1311], [2981, 458], [3038, 334]], "atoms_Å": "Lu 0.000 0.000 0.000; C -1.492 3.022 0.088; O -0.880 1.783 0.042; H -2.254 3.064 0.877; H -1.991 3.256 -0.861; H -0.768 3.822 0.284; C 3.259 -0.233 -0.833; O 1.920 -0.146 -0.498; H 3.745 0.750 -0.809; H 3.803 -0.889 -0.142; H 3.391 -0.641 -1.843; C -1.724 -2.776 0.830; O -1.029 -1.630 0.490; H -2.047 -2.751 1.878; H -2.625 -2.896 0.214; H -1.110 -3.676 0.695"}}, {"species": "Lu(OMe)2", "name": "dimethoxolutetium", "formula": "C2H6LuO2", "spin": "doublet", "⟨S²⟩_in_ωB97M-V": 0.75, "starts_relaxed": {"by the learned potential": 32, "by DFT, until clearly higher": 1}, "in_PBE0-D3(BJ)": {"bonds_to_the_centre": [{"ligand": "OMe", "count": 2, "distances_Å": {"Lu–O": 1.957}, "bond_order": 1.01, "relaxed_force_constant_N_per_m": 342, "ligand's_intrinsic_charge_e": -0.42}], "angles_degrees": {"O–Lu–O": [120]}, "centre's_charge_e": {"intrinsic": 0.84, "Bader": 1.46}, "centre's_intrinsic_spin_population": 0.98, "dipole_moment_D": 0.0, "highest_filled_level_eV": -4.38, "orbital_gap_eV": 2.47, "zero_point_energy_kJ_per_mol": 214.8, "entropy_at_298_K_J_per_mol_K": 402, "strongest_harmonic_infrared_bands_[cm⁻¹,km/mol]": [[453, 81], [1200, 507], [1230, 239], [2996, 264], [3058, 160]], "atoms_Å": "Lu 0.000 0.000 0.000; C 3.233 -0.439 -0.658; O 1.865 -0.408 -0.431; H 3.459 -0.916 -1.618; H 3.660 0.570 -0.676; H 3.747 -1.007 0.125; C -0.548 3.083 1.126; O -0.478 1.775 0.673; H -1.325 3.641 0.591; H -0.792 3.115 2.194; H 0.403 3.609 0.983"}}, {"species": "OMe", "name": "methoxyl radical", "formula": "CH3O", "smiles": "C[O]", "spin": "doublet", "⟨S²⟩_in_ωB97M-V": 0.754}], "run_times": ["search over shapes, conformers and spins, with the learned potential OrbMol-v2, 3 runs (5 to 16 atoms): 16 to 62 s each on 4 vCPUs (AMD EPYC).", "PBE0-D3(BJ) relaxations and vibrations, in the DFT code (16 atoms): 203 s on 8 vCPUs (AMD EPYC).", "single points in four functionals, with PBE0's charges and bond orders, in the DFT code (16 atoms): 144 s on 8 vCPUs (AMD EPYC).", "PBE0-D3(BJ) relaxations and vibrations, in the DFT code, 2 runs (5 to 11 atoms): 26 to 820 s each on 4 vCPUs (AMD EPYC).", "single points in four functionals, with PBE0's charges and bond orders, in the DFT code, 2 runs (5 to 11 atoms): 17 to 300 s each on 4 vCPUs (AMD EPYC).", "PBE0 single points without and with spin–orbit coupling, in the DFT code (16 atoms): 24 s on 8 vCPUs (AMD EPYC).", "CCSD(T) in a triple-zeta basis, and MP2 in a quadruple-zeta one, in the DFT code, 2 runs (11 to 16 atoms): 470 to 822 s each on 16 vCPUs (AMD EPYC).", "PBE0 single points without and with spin–orbit coupling, in the DFT code, 2 runs (5 to 11 atoms): 7 to 118 s each on 4 vCPUs (AMD EPYC).", "CCSD(T) in a triple-zeta basis, and MP2 in a quadruple-zeta one, in the DFT code (5 atoms): 16 s on 4 vCPUs (AMD EPYC).", "PBE0-D3(BJ) single points of the two unrelaxed fragments, in the DFT code (11 atoms): 15 s on 4 vCPUs (AMD EPYC)."]}